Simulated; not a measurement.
{"formula": "LiYW2O8", "space_group": "P2/c", "property": "electric field gradients and quadrupole couplings", "method": {"name": "r²SCAN", "program": "dft", "known_error": "In our tests on 74 crystals, 83 quadrupole couplings of various elements lay typically 10% from the measured ones, and within 25% four times in five, though small ones can be far off."}, "notes": ["The gradients are for atoms at rest. Vzz is the tensor's principal value of largest size. A coupling is the size of eQVzz/h, for the isotope's tabulated quadrupole moment Q (Stone, IAEA, INDC(NDS)-0833, 2021). A site's number counts its element's sites in the structure's order.", "Spin–orbit coupling is left out, which can move the gradients at and beside W. In our tests it moved some heavy elements' by next to nothing, and Bi's in Bi₂Se₃ by over half.", "We haven't compared a gradient at W with measurement, so the known error doesn't cover it.", "The remaining notes are on the crystal's structure and ground state.", "In a wide-gap oxide of Ti, V, Nb, Ta, Mo or W, the gap in r²SCAN is typically 0 to 15% below the measured edge of absorption, by our tests."], "caution": "Some of these results are doubtful; see the notes after them.", "values": {"sites": {"Li": {"Vzz_1e21_V_per_m2": 0.114, "asymmetry": 0.8, "Vzz_axis": "along b", "isotope": "7Li", "quadrupole_coupling_size_MHz": 0.11, "highest_NQR_line_MHz": 0.06}, "Y": {"Vzz_1e21_V_per_m2": 6.48, "asymmetry": 0.8}, "W": {"Vzz_1e21_V_per_m2": 24.2, "asymmetry": 0.97}, "O1": {"Vzz_1e21_V_per_m2": 3.19, "asymmetry": 0.73, "isotope": "17O", "quadrupole_coupling_size_MHz": 1.97, "highest_NQR_line_MHz": 0.546}, "O2": {"Vzz_1e21_V_per_m2": -1.42, "asymmetry": 0.78, "isotope": "17O", "quadrupole_coupling_size_MHz": 0.877, "highest_NQR_line_MHz": 0.241}, "O3": {"Vzz_1e21_V_per_m2": -1.71, "asymmetry": 0.58, "isotope": "17O", "quadrupole_coupling_size_MHz": 1.06, "highest_NQR_line_MHz": 0.301}, "O4": {"Vzz_1e21_V_per_m2": 2.03, "asymmetry": 0.72, "isotope": "17O", "quadrupole_coupling_size_MHz": 1.25, "highest_NQR_line_MHz": 0.348}}}, "structure": {"cell": {"a": 4.973, "b": 5.891, "c": 10.895, "beta": 113.89}, "sites": [["Li", "2e", 0, 0.2466, 0.25], ["Y", "2f", 0.5, 0.8113, 0.25], ["W", "4g", 0.266, 0.3204, 0.018], ["O", "4g", 0.1489, 0.3923, 0.5954], ["O", "4g", 0.2256, 0.1309, 0.1363], ["O", "4g", 0.2861, 0.1334, 0.893], ["O", "4g", 0.3515, 0.4132, 0.387]], "relaxed_in": "r²SCAN", "starting_structure": "a calculated one from the Materials Project"}, "ground_state": {"method": "r²SCAN", "program": "dft", "energy_above_hull_meV_per_atom": 0, "magnetic_order": "none"}, "notes_on_the_results": {"notes": ["Where the asymmetry is near 1, Vzz's sign and axis say little."]}, "run_times": {"this_property": ["r²SCAN single point with electric field gradients (24 atoms, 140 k-points): 11 s on 16 vCPUs (AMD EPYC)."]}}